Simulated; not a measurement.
{"formula": "KAl2(PO4)2(OH)·4H2O", "space_group": "Pba2", "property": "Bader charges", "method": {"name": "r²SCAN+rVV10, with Bader's analysis of the density", "program": "our DFT code", "known_error": "In our tests on over 100 crystals, our DFT code's and VASP's mean charges of an element differed by 0.01 e in the median, and by about 0.3 e at most, in perchlorates, where our DFT code's match a calculation with all the electrons."}, "notes": ["Sites are numbered by element in the order of the structure's list, and are given only where an element's atoms differ by 0.05 e or more.", "A Bader charge is not an oxidation state: in a salt it's usually smaller, and in an alloy it also counts how the atoms share the space.", "Our own script averages the atoms' charges, and gives any maximum of the density on a bond between two like atoms of a non-metal or metalloid to those atoms.", "The remaining notes are on the crystal's structure and ground state.", "The gap in r²SCAN+rVV10 is typically 20 to 30% too narrow, by our tests."], "structure": {"cell": {"a": 9.239, "b": 9.784, "c": 5.455}, "sites": [["K", "2a", 0, 0, -0.0121], ["Al", "4c", 0.143, 0.3916, 0.0412], ["H", "2b", 0, 0.5, 0.3631], ["H", "4c", 0.0153, 0.7354, 0.3512], ["H", "4c", 0.1501, 0.2217, 0.3891], ["H", "4c", 0.2091, 0.8759, 0.4342], ["H", "4c", 0.2381, 0.5325, 0.4114], ["P", "4c", 0.1466, 0.6744, 0.7867], ["O", "2b", 0, 0.5, 0.1868], ["O", "4c", 0.0195, 0.3294, 0.8025], ["O", "4c", 0.0753, 0.2425, 0.2644], ["O", "4c", 0.1854, 0.7045, 0.5169], ["O", "4c", 0.2141, 0.5361, 0.8564], ["O", "4c", 0.202, 0.7867, 0.9573], ["O", "4c", 0.2288, 0.9519, 0.3199]], "relaxed_in": "r²SCAN+rVV10", "starting_structure": "a calculated one from the Materials Project"}, "values": {"mean_charges_e": {"K": 0.89, "Al": 2.61, "H": 0.64, "P": 3.9, "O": -1.51}, "charges_of_unlike_sites_e": {"H1": 0.59, "H2": 0.64, "H3": 0.65, "H4": 0.64, "H5": 0.64, "O1": -1.45, "O2": -1.63, "O3": -1.33, "O4": -1.54, "O5": -1.63, "O6": -1.63, "O7": -1.33}, "mean_basin_volumes_Å3": {"K": 19.3, "Al": 3.2, "H": 1.7, "P": 2.7, "O": 15.0}}, "ground_state": {"method": "r²SCAN+rVV10", "program": "our DFT code", "energy_above_hull_meV_per_atom": 0, "magnetic_order": "none"}, "run_times": {"this_property": ["Our DFT code, r²SCAN+rVV10 single point with Bader charges (54 atoms, 90 k-points): 41 s on 16 vCPUs (AMD EPYC)."]}}